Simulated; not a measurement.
{"formula": "NiPd6Au5", "space_group": "Immm", "property": "magnetic ground state among collinear orders", "method": {"name": "r²SCAN", "program": "dft", "known_error": "On metals of V to Ni other than oxides and halides in our tests, it told rightly whether a magnet has a net moment or is an antiferromagnet in 82 of 96, made strong magnets' net moments 14% too large on average, and gave moments to 13 of 22 that have no magnetic order. Its competing phases and elements may have used any of our builds. Put on one zero, their energies agreed within 0.13 meV per atom in nine of ten, but about one magnetic run in fifty ended in another state."}, "notes": ["The moments are spins alone, and a site's is that within a sphere whose radius is about 0.4 of its atom's shortest bond.", "A label such as Pd1 counts that element's sites, in the structure's order.", "The values with spin–orbit coupling rest on a further run, with no atom moved and the spins started along c. All the others leave it out.", "Moments that are too large can reverse the polarisation's sign, as they do in iron.", "In our tests r²SCAN made most magnetic metals' net moments too large, a few by over half. A weak moment can be several times too large, and even a large one may not be real."], "caution": "Some of these results are doubtful; see the notes after them.", "structure": {"cell": {"a": 4.012, "b": 7.839, "c": 12.004}, "sites": [["Ni", "2a", 0, 0, 0], ["Pd", "4h", 0, 0.2607, 0.5], ["Pd", "8l", 0, 0.244, 0.1636], ["Au", "2d", 0.5, 0, 0.5], ["Au", "4i", 0, 0, 0.3348], ["Au", "4j", 0.5, 0, 0.1656]], "relaxed_in": "r²SCAN", "starting_structure": "a calculated one from the Alexandria database"}, "values": {"magnetic_order": "ferromagnetic", "kind_of_order_is_decided_in_this_method": false, "net_moment_μB_per_formula_unit": 1.79, "magnetisation_T": 0.11, "site_moments_μB": {"Ni": 1.26, "Pd1": 0.11, "Pd2": 0.09}, "spin_polarisation_at_fermi_level_percent": -21, "with_spin_orbit": {"sizes_of_spin_moments_μB": {"Ni": 1.25}, "net_spin_moment_μB_per_formula_unit": 1.82}, "without_it_on_the_same_k_points": {"sizes_of_spin_moments_μB": {"Ni": 1.26}, "net_spin_moment_μB_per_formula_unit": 1.85}, "list_of_orders_from_another_structure_or_filling": [{"order": "spins opposed in none of the Ni–Ni pairs at 4.01 Å and half at 7.44 Å", "energy_meV_per_magnetic_atom": -64}, {"order": "spins opposed in all of the Ni–Ni pairs at 4.01 Å and half at 7.44 Å", "energy_meV_per_magnetic_atom": -39}, {"order": "spins opposed in none of the Ni–Ni pairs at 4.01 Å and all at 7.44 Å", "energy_meV_per_magnetic_atom": -1.2}, {"order": "parallel spins", "energy_meV_per_magnetic_atom": 0}]}, "ground_state": {"method": "r²SCAN", "program": "dft", "energy_above_hull_meV_per_atom": 34}, "notes_on_the_results": {"notes": ["By their coarse meshes of k-points, the list's energies can be several meV off.", "The polarisation is averaged over about 0.1 eV, and is negative since it favours the minority spin.", "The magnetic order is undecided, since an order that lay near or below parallel spins in rougher runs has no final run on this structure. The values are for the lowest that has one.", "This is the lowest state found from five collinear starts. The list's distances and energies, per Ni, are from rougher runs with fewer k-points, on the structure to which parallel spins first relaxed. With the two compared states relaxed and with the full k-points, the best other state lies 5.7 meV per Ni higher. The list leaves out the state without moments, which lies at +269.", "Parallel spins gain 78 meV per Ni by a distortion that changes the crystal's symmetry, to which an opposed order led.", "A distortion to a lower symmetry shifts atoms by up to 0.02 Å, which is averaged out in the structure that is given.", "Another order, which lay 1.2 meV per Ni below parallel spins in the rougher runs, has no final run on this state's structure. So their lead may be smaller.", "The list is from before parallel spins gained 78 meV per Ni, so its differences hold much of that gain, and aren't couplings of the spins."]}}